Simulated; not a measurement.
{"formula": "C17H16O4S", "space_group": "Cc", "property": "band gap", "method": {"name": "HSE06, without phonons or spin–orbit coupling, but for the values that name the coupling", "program": "dft", "known_error": "In our tests on crystals of molecules or rare-gas atoms, HSE06's gap was 2 to 4.6 eV narrower than our G₀W₀'s and 3.8 narrower than one measured band gap, though 0.3 above one edge of absorption."}, "notes": ["HSE06's band edges were sought on its k-mesh, at points where the ground state's bands lie at or near their edges, and where its own levels pointed to a narrower gap. So a place that symmetry doesn't fix is usually taken from those bands, and is only rough.", "Coordinates of k are in the reciprocal axes of the conventional cell."], "structure": {"cell": {"a": 16.872, "b": 10.538, "c": 8.667, "beta": 107.88}, "sites": [["C", "4a", 0, 0.0048, 0], ["C", "4a", 0.0051, 0.3438, 0.1079], ["C", "4a", 0.0228, 0.4733, 0.1177], ["C", "4a", 0.0585, 0.0909, 0.1256], ["C", "4a", 0.0996, 0.1224, 0.6729], ["C", "4a", 0.1378, 0.011, 0.1773], ["C", "4a", 0.1503, 0.2783, 0.5034], ["C", "4a", 0.1539, 0.2295, 0.6547], ["C", "4a", 0.2047, 0.3738, 0.49], ["C", "4a", 0.2124, 0.2777, 0.7933], ["C", "4a", 0.2637, 0.4203, 0.6281], ["C", "4a", 0.2675, 0.3719, 0.7796], ["C", "4a", 0.3522, 0.2264, 0.2145], ["C", "4a", 0.3771, 0.1136, 0.6663], ["C", "4a", 0.3949, 0.0157, 0.1744], ["C", "4a", 0.4315, 0.1993, 0.6318], ["C", "4a", 0.4678, 0.06, 0.1496], ["H", "4a", 0.0327, 0.1007, 0.2267], ["H", "4a", 0.0799, 0.5077, 0.0993], ["H", "4a", 0.0803, 0.1357, 0.7813], ["H", "4a", 0.1039, 0.2436, 0.3958], ["H", "4a", 0.1784, 0.0345, 0.2983], ["H", "4a", 0.2003, 0.4116, 0.3713], ["H", "4a", 0.2147, 0.2406, 0.9113], ["H", "4a", 0.2366, 0.0447, 0.1111], ["H", "4a", 0.3073, 0.4935, 0.6196], ["H", "4a", 0.3143, 0.4082, 0.886], ["H", "4a", 0.2995, 0.27, 0.2417], ["H", "4a", 0.3201, 0.1467, 0.6855], ["H", "4a", 0.3565, 0.2611, 0.0983], ["H", "4a", 0.4094, 0.2485, 0.3103], ["H", "4a", 0.415, 0.2989, 0.6219], ["H", "4a", 0.4828, 0.16, 0.1554], ["O", "4a", 0.0241, 0.1166, 0.5337], ["O", "4a", 0.178, 0.024, 0.0576], ["O", "4a", 0.3366, 0.0928, 0.2069], ["O", "4a", 0.4414, 0.4673, 0.3852], ["S", "4a", 0.0775, 0.2454, 0.0553]], "relaxed_in": "r²SCAN+rVV10", "starting_structure": "a measured one from the Crystallography Open Database"}, "values": {"band_gap_eV": 4.42, "gap_type": "indirect, but nearly direct", "valence_top_at": "near k = (0.61, 0, −0.43)", "conduction_bottom_at": "near k = (0, 0.33, 0)", "least_direct_gap_eV": 4.44, "least_direct_gap_at": "near k = (0, 0.33, 0)", "band_gap_with_spin_orbit_eV": 4.42}, "ground_state": {"method": "r²SCAN+rVV10", "program": "dft", "energy_above_hull_meV_per_atom": 206, "band_gap_eV": 3.56, "magnetic_order": "none"}, "notes_on_the_results": {"notes": ["Spin–orbit coupling doesn't change the gap in r²SCAN on this structure, and so is taken not to change HSE06's.", "The remaining notes are on the crystal's structure and ground state.", "Its volume ends 6% smaller than in the measured structure from which it began. The calculation leaves out thermal and zero-point expansion."]}, "run_times": {"this_property": ["HSE06 single point with band energies (76 atoms, 9 k-points, bands at 8 k-points): 53 s on 16 vCPUs (AMD EPYC).", "r²SCAN single point, 2 runs (76 atoms): 19 s (60 k-points) and 38 s (18 k-points) on 16 vCPUs.", "r²SCAN single point with band energies, 2 runs (76 atoms, 18 k-points): 34 s (bands at 34 k-points) and 36 s (bands at 59 k-points) on 16 vCPUs (AMD EPYC).", "r²SCAN+SOC single point with band energies (76 atoms, 18 k-points, with a search for the band edges over many further k-points): 6.5 min on 16 vCPUs (Intel Xeon).", "Together these used 2.5 vCPU-hours.", "Of these, the runs added for a study of the band edges with spin–orbit coupling (methods run: r²SCAN, r²SCAN+SOC) used 2.3 vCPU-hours.", "A calculation may also rest on runs that weren't added for it."]}}